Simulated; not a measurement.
{"formula": "Li3MnF5", "space_group": "P-1", "property": "magnetic ground state among collinear orders", "method": {"name": "r²SCAN+U (U = 1.7 eV on Mn)", "program": "dft", "known_error": "On oxides and halides with a U in our tests, it told rightly whether a magnet has a net moment or is an antiferromagnet in 158 of 184, missed measured ordered moments by 0.3 μB on average, and gave an order to 10 of 11 that really have none. Its competing phases and elements may have used any of our builds. Put on one zero, their energies agreed within 0.13 meV per atom in nine of ten, but about one magnetic run in fifty ended in another state."}, "notes": ["The moments are spins alone, and a site's is that within a sphere whose radius is about 0.4 of its atom's shortest bond.", "A label such as Mn1 counts that element's sites, in the structure's order.", "In our tests on five chlorides and bromides, the gap in r²SCAN with a U was up to 1.5 eV too narrow. We have tested no fluoride, whose gap may be several eV too narrow."], "caution": "Some of these results are doubtful; see the notes after them.", "values": {"magnetic_order": "ferrimagnetic", "kind_of_order_is_decided_in_this_method": true, "net_moment_μB_per_formula_unit": 0.0, "site_moments_μB": {"Mn1": 4.19, "Mn2": -4.21, "F1": -0.03, "F2": 0.03}, "list_of_orders": [{"order": "spins opposed in all of the Mn1–Mn2 pairs at 3.90 Å, all of the Mn1–Mn1 pairs at 5.03 Å, all of the Mn1–Mn2 pairs at 5.53 Å and none of the Mn1–Mn1 pairs at 5.57 Å", "energy_meV_per_magnetic_atom": -4.1}, {"order": "spins opposed in all of the Mn1–Mn2 pairs at 3.90 Å, none of the Mn1–Mn1 pairs at 5.03 Å, none of the Mn1–Mn2 pairs at 5.53 Å and all of the Mn1–Mn1 pairs at 5.57 Å", "energy_meV_per_magnetic_atom": -4.0}, {"order": "the ground state's order (spins opposed in all of the Mn1–Mn2 pairs at 3.90 Å, none of the Mn1–Mn1 pairs at 5.03 Å, all of the Mn1–Mn2 pairs at 5.53 Å and none of the Mn1–Mn1 pairs at 5.57 Å)", "energy_meV_per_magnetic_atom": -4.0}, {"order": "parallel spins", "energy_meV_per_magnetic_atom": 0}]}, "structure": {"cell": {"a": 5.033, "b": 5.569, "c": 7.713, "alpha": 96.74, "beta": 108.17, "gamma": 111.68}, "sites": [["Li", "2i", 0.0616, 0.4406, 0.7019], ["Li", "2i", 0.3168, 0.5424, 0.0907], ["Li", "2i", 0.3317, 0.9738, 0.7016], ["Mn", "1a", 0, 0, 0], ["Mn", "1h", 0.5, 0.5, 0.5], ["F", "2i", 0.0417, 0.2858, 0.4605], ["F", "2i", 0.1215, 0.7029, 0.9261], ["F", "2i", 0.2513, 0.2516, 0.8613], ["F", "2i", 0.3656, 0.737, 0.329], ["F", "2i", 0.4452, 0.2548, 0.2394]], "relaxed_in": "r²SCAN+U (U = 1.7 eV on Mn)", "starting_structure": "a calculated one from the Alexandria database"}, "ground_state": {"method": "r²SCAN+U", "program": "dft", "energy_above_hull_meV_per_atom": 59}, "notes_on_the_results": {"notes": ["By their coarse meshes of k-points, the list's energies can be several meV off.", "Its opposed Mn moments are equal, as in an antiferromagnet, and it counts as ferrimagnetic only because no symmetry relates their sites. Spins are opposed in all of the Mn1–Mn2 pairs at 3.90 Å and in none of the Mn1–Mn1 pairs at 5.03 Å.", "No state is clearly lower than this one, of those found from 12 collinear starts. The list's distances and energies, per Mn, are from rougher runs with fewer k-points, on the structure relaxed from parallel spins. With the full k-points, and relaxed only where that promised a gain, this state lies 3.9 meV per Mn below parallel spins. Relaxing this order promised next to no gain, so its structure is the one to which the parallel start relaxed. The list leaves out further states, from −3.9 up."]}}